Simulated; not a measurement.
{"formula": "CuGa2AsSe2", "space_group": "I-4m2", "property": "point defect", "of": {"defect": "C on As's site"}, "method": {"name": "HSE06 supercell at one k-point, with the atoms held where r²SCAN left them after a search in PBEsol, and corrected for its size", "program": "VASP 6.6.1, with our DFT code for the band gap and the permittivities, and pydefect 0.10.1 for the correction", "known_error": "Only two deep acceptors' levels were checked, which were 0.06 and 0.13 eV deeper than measured."}, "notes": ["Only the nearest neighbours are listed, so longer bonds may be left out.", "A shallow level's depth isn't the hybrid's own, since the model takes its mass and permittivity from the study in r²SCAN.", "The remaining notes are on the crystal's structure and ground state.", "r²SCAN puts Cu's and Ag's filled d levels too high, so such a compound's gap is typically 0.6 to 1.1 eV too narrow, and can close."], "caution": "Some of these results are doubtful; see the notes after them.", "values": {"host_band_gap_eV": 0.89, "stable_charges": [0, -1], "transition_levels": [{"charges": "0/-1", "above_valence_band_eV": 0.05, "below_conduction_band_eV": 0.83, "kind": "shallow acceptor"}]}, "structure": {"cell": {"a": 3.963, "c": 16.921}, "sites": [["Cu", "2a", 0, 0, 0], ["Ga", "4e", 0, 0, 0.3337], ["As", "2c", 0, 0.5, 0.25], ["Se", "4f", 0, 0.5, 0.5803]], "relaxed_in": "r²SCAN", "starting_structure": "a calculated one, made by putting other elements into a structure from the Materials Project or the Crystallography Open Database and relaxing it with the learned potential PET-OMat"}, "ground_state": {"method": "r²SCAN", "program": "our DFT code", "energy_above_hull_meV_per_atom": 12, "magnetic_order": "none"}, "notes_on_the_results": {"notes": ["Charges from +1 to −1 were calculated, in a supercell of 54 atoms whose images lie 11.9 Å apart. There, at one mean-value k-point, away from Γ, VASP relaxed six defect structures with PBEsol, and then, with r²SCAN, the best at each charge that the defect held. A relaxation stops, often at its first step in the second functional, once it is predicted to gain under 4 meV more in the first or 8 meV in the second, and that gain is counted. One that runs out of steps may have up to 50 meV left. The size correction (after Kumagai and Oba) uses a static permittivity of 11.2 to 12.2 by axis, from our DFT code's perturbation theory with r²SCAN. That functional gives this crystal a direct gap of only 0.19 eV, so the permittivity is a rough one, from a coarse k-mesh that avoids the points of high symmetry.", "VASP then ran HSE06 on two of the defect's structures and on the perfect cell, with the atoms held. Those are the states that were stable in r²SCAN or might become so, and the hybrid hasn't tested any other charge. The valence-band top is the perfect cell's highest level, moved by r²SCAN's step from its k-point to the true top, and the gap of 0.9 eV is HSE06's by our DFT code.", "As the Fermi level rises through the gap, the defect's charge goes from 0 to −1. (0/−1) is shallow: no deeper state of its hole was found, and a hydrogen-like model with a calculated band mass of 0.53 free-electron masses binds it by roughly 0.051 eV. No positive state was found to be stable in the gap.", "Counting from the valence-band top, the study from r²SCAN's energies, in the same gap, has (0/−1) shallow, about 0.051 eV from the valence-band top by a hydrogen-like model.", "At a charge of −1, it has 4 Ga at 2.05 Å, where As had 4 Ga at 2.44 Å.", "In HSE06 some of the charge is in a band at a charge of 0, so that state is left out.", "These further numbers aren't settled. A state at a charge of 0 isn't counted, since some of the charge is in a band. If it is counted, then by HSE06's own states, at 0 and −1, (0/−1) lies 0.10 eV above the valence-band top. The energy of so spread a hole depends on the cell. At its one k-point, the perfect crystal's highest filled level lies 0.13 eV below the valence-band top, and the hole gains up to 0.11 eV by exchange with itself."]}, "run_times": {"this_property": ["Our DFT code, r²SCAN single point (6 atoms, 64 k-points): 6 s on 4 vCPUs (AMD EPYC).", "Our DFT code, HSE06 single point with band energies, 2 runs (6 atoms, 147 k-points): 45 s (bands at 1 k-point) and 72 s (bands at 3 k-points) on 16 vCPUs (AMD EPYC).", "Our DFT code, HSE06 single point (6 atoms, 147 k-points): 40 s on 16 vCPUs (AMD EPYC).", "Our DFT code, r²SCAN single point with band energies (6 atoms, 144 k-points, bands at 4 k-points): 8 s on 4 vCPUs (AMD EPYC).", "Our DFT code, r²SCAN DFPT permittivity and Born charges with their ground state (6 atoms, 64 k-points): 4.4 min on 4 vCPUs (AMD EPYC).", "Our DFT code, r²SCAN DFPT Γ-point phonons with their ground state (6 atoms, 64 k-points): 14 min on 4 vCPUs (AMD EPYC).", "pydefect, finite-size charge corrections, 6 runs: 2 s each on 4 vCPUs, summing to 12 s.", "Its runs, timed or not, include those on the perfect crystal, and the semilocal search for the defect's structures."]}}